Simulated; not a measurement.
{"formula": "YTe3", "space_group": "Cmcm", "property": "one free layer's structure and bands, and the energy to peel it off the crystal", "method": {"name": "r²SCAN+rVV10", "program": "dft", "known_error": "In our tests its exfoliation energies lay within the wide scatter of measurements for three crystals and 35% under the one measurement for a fourth, and of gapless layers only graphene has been compared, whose work function it put 0.3 eV too low."}, "notes": ["The layer's values leave out spin–orbit coupling.", "The shortest contact between the crystal's layers is Te–Te.", "The layer was relaxed with about 14 Å of vacuum between its images, keeping its symmetry, and wasn't tested for distortions or unstable vibrations. Its cell is converged to about 0.3% by its stress, with any steps made between relaxations in fixed cells.", "The space group and the ground state are the bulk crystal's, as are the sizes of the errors in the later notes, though their warnings about the method hold for the layer too."], "values": {"exfoliation_energy_meV_per_Å2": 23.0, "exfoliation_energy_meV_per_atom": 54, "layer_band_gap_eV": 0.0, "layer_states_at_fermi_level_per_eV_per_atom": 0.19, "layer_work_function_eV": 4.96, "layer_magnetic_order": "none", "layer_thickness_between_outermost_nuclei_Å": 9.13, "layer_strain_when_freed_percent": {"least": -0.2, "greatest": 0.3}, "layer_spacing_in_the_crystal_Å": 12.87, "shortest_contact_between_layers_Å": 4.31}, "structure": {"free_layer": {"layer_group_in_its_standard_setting": "pmmn", "cell": {"a": 4.263, "b": 4.374, "gamma": 90.0}, "columns": ["element", "x", "y", "height_Å"], "atoms": [["Y", 0.75, 0.75, -2.055], ["Y", 0.25, 0.25, 2.055], ["Te", 0.25, 0.75, -4.566], ["Te", 0.75, 0.25, -4.562], ["Te", 0.25, 0.25, -1.137], ["Te", 0.75, 0.75, 1.137], ["Te", 0.25, 0.75, 4.562], ["Te", 0.75, 0.25, 4.566]], "relaxed_in": "r²SCAN+rVV10"}, "bulk_crystal": {"cell": {"a": 4.272, "b": 25.743, "c": 4.363}, "sites": [["Y", "4c", 0, 0.1702, 0.25], ["Te", "4c", 0, 0.2942, 0.25], ["Te", "4c", 0, 0.5726, 0.25], ["Te", "4c", 0, 0.9272, 0.25]], "relaxed_in": "r²SCAN+rVV10", "starting_structure": "a calculated one from the Materials Project"}}, "ground_state": {"method": "r²SCAN+rVV10", "program": "dft", "energy_above_hull_meV_per_atom": 0, "magnetic_order": "none"}, "run_times": {"this_property": ["r²SCAN+rVV10 single point, 7 runs (8 atoms): from 13 s to 55 s (both of those: 1,014 k-points) on 16 vCPUs, summing to 4.0 min.", "r²SCAN+rVV10 single point, 2 runs (8 atoms, 169 k-points, cell with vacuum): 21 to 41 s each on 4 vCPUs.", "r²SCAN+rVV10 relaxation in a fixed cell, 4 runs (8 atoms, 169 k-points, cell with vacuum): from 25 s (2 steps) to 60 s (5 steps) on 16 vCPUs (Intel Xeon), summing to 2.9 min.", "r²SCAN+rVV10 single point with band energies (8 atoms, 169 k-points, bands at 129 k-points, cell with vacuum): 14 s on 16 vCPUs (AMD EPYC).", "Together these used 2.0 vCPU-hours."]}}